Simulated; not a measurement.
{"material": "amorphous Sn₅₀Zn₅₀ oxide", "family": "amorphous oxide semiconductors", "design": {"base": "Sn", "second": "Zn", "second_percent": 50, "third": null, "third_percent": 0, "fourth": null, "fourth_percent": 0}, "nominal_atomic_percent": {"O": 60.0, "Sn": 20.0, "Zn": 20.0}, "method": "One cell of this glass, which learned potentials quenched from the melt and DFT then relaxed. One cell's values scatter about the glass's. Springs kept the hot anions from pairing. So fast a quench leaves more disorder than a real glass has, and the composition may really crystallise or unmix. VASP then calculated the cells in r²SCAN+rVV10 at one k-point, without spin. A cell counts as relaxed if no force is over 0.15 eV/Å. A learned potential proposes how the ions follow a strain or a field, and directions in which it slides are pinned. That can leave one cell's modulus a fifth too high. The moduli are Voigt's averages, an upper bound. Neighbours are counted within 1.32 times the cation's usual distance to its three nearest anions, and their means are over the cations. The mean bond length averages each kind of bond's median. The formation energy is from the elements' crystals and molecules, whose runs had their own cutoff and k-meshes, with no correction. The electrons' responses are plain r²SCAN's. ε∞ is from our DFT code, by perturbation theory on a 3×3×3 mesh, with the cells as VASP had relaxed them. The ions' part of κ is VASP's, with Born charges from a finite field at one k-point. The spectrum is VASP's, of independent electrons on a 3×3×3 mesh, with the empty bands raised by HSE06's shift. Tauc's line is fitted where α is 30,000 to 200,000 per cm, and no gap is given where it ends well below the cells' lowest transitions. The index is at 633 nm, from our DFT code's ε∞, with that spectrum's dispersion.", "check_against_measurements": {"summary": "Against measurements on dense films and bulk glasses of oxides and oxynitrides, this method's mean error, and its root-mean-square error in a change, were: density 1% low and 5% (45 cases); Young's modulus 18% low and 21% (29 cases); index 1% high and 3% (34 cases); dielectric constant κ 3% low and 37% (76 cases); Tauc gap 13% low and 23% (31 cases, and 1 with no value). Over amorphous materials of all sorts, they were 1% high and 2% for 50 bond lengths, and 1% high and 13% for 53 coordination numbers. No formation energy or thermal conductivity was compared. Those cases had ε∞ from VASP's finite field at one k-point, so the index and κ with our DFT code's ε∞ haven't been compared with measurements.", "properties": {"density": {"bar": "met", "least_change_taken_as_resolved": "12%"}, "Young's modulus": {"bar": "missed, with an error in a change of 21% (23% among films), against a bar of 11% and 64% for predicting no change", "least_change_taken_as_resolved": "26%"}, "refractive index": {"bar": "missed, with an error in a change of 4.1% among films, against a bar of 3.5% and 19% for predicting no change", "least_change_taken_as_resolved": "7%"}, "dielectric constant κ": {"bar": "missed, with an error in a change of 37% (45% among films), against a bar of 15% and 90% for predicting no change", "least_change_taken_as_resolved": "57%"}, "mean bond length": {"bar": "missed, with an error in a change of 2.7% among films, against a bar of 2% and 22% for predicting no change", "least_change_taken_as_resolved": "4%"}, "mean coordination number": {"bar": "missed, with an error in a change of 13% (15% among films), against a bar of 10% and 69% for predicting no change", "least_change_taken_as_resolved": "17%"}}}, "atoms_in_the_cell": {"O": 60, "Sn": 20, "Zn": 20}, "density_g_per_cm3": 6.143, "youngs_modulus_gpa": 108.186, "mean_coordination": 5.125, "mean_bond_length_angstrom": 2.044, "formation_energy_ev_per_atom": -1.671, "static_dielectric_constant": 13.745, "refractive_index": 2.117, "bulk_modulus_gpa": 82.067, "shear_modulus_gpa": 42.251, "electronic_dielectric_constant": 4.238, "hse06_gap_between_levels_at_gamma_ev": 2.393, "failures": [], "structure_from_the_learned_potential": {"cubic_cell_side_angstrom": 10.869, "positions_angstrom": {"O": [[4.313, 10.789, 3.134], [7.232, 0.587, 4.995], [0.647, 4.825, 2.944], [1.625, 3.64, 7.416], [2.234, 1.281, 6.194], [7.27, 7.242, 2.248], [0.367, 6.544, 8.405], [8.639, 5.048, 3.449], [3.415, 5.978, 1.86], [1.258, 5.573, 5.422], [6.635, 6.446, 5.907], [3.538, 3.283, 9.49], [9.195, 5.549, 6.385], [10.524, 9.677, 2.43], [4.84, 8.247, 2.132], [8.898, 1.099, 10.107], [7.954, 2.163, 7.402], [0.93, 4.032, 10.781], [3.402, 8.905, 9.87], [8.129, 6.682, 8.793], [1.086, 1.334, 8.956], [2.503, 6.279, 10.336], [6.543, 4.576, 8.438], [8.309, 9.14, 10.773], [2.8, 3.326, 1.734], [2.356, 9.048, 1.772], [10.619, 1.689, 1.104], [3.704, 0.457, 8.777], [5.885, 4.363, 2.811], [2.655, 0.628, 0.384], [5.668, 7.436, 10.713], [4.346, 8.749, 5.306], [6.405, 0.002, 7.818], [5.051, 1.963, 4.375], [9.517, 3.662, 9.085], [3.736, 5.801, 7.369], [5.106, 4.797, 0.066], [7.728, 4.772, 0.426], [10.147, 0.594, 6.132], [8.811, 9.309, 7.951], [9.911, 7.092, 3.821], [10.148, 6.785, 0.654], [7.362, 10.399, 2.131], [1.554, 1.362, 3.008], [10.435, 3.229, 5.033], [0.445, 9.938, 10.735], [2.959, 3.551, 4.336], [5.044, 1.795, 1.675], [4.338, 5.901, 4.474], [6.352, 2.222, 10.335], [4.639, 2.63, 7.081], [7.885, 8.656, 5.421], [6.722, 3.488, 5.476], [5.649, 8.06, 7.781], [1.768, 9.964, 4.36], [7.597, 2.192, 2.348], [2.11, 7.472, 3.808], [1.354, 9.602, 7.89], [10.759, 8.879, 5.838], [5.971, 10.233, 10.433]], "Sn": [[6.639, 8.83, 1.042], [10.723, 2.434, 10.052], [10.275, 5.21, 4.638], [6.264, 1.623, 6.446], [6.664, 5.874, 9.981], [2.434, 5.471, 3.672], [6.272, 3.391, 1.082], [2.807, 2.126, 7.972], [3.469, 9.042, 3.56], [2.051, 10.4, 9.611], [3.053, 4.47, 0.173], [1.167, 10.815, 1.604], [0.378, 8.494, 3.917], [7.566, 7.826, 7.198], [6.23, 0.752, 3.218], [7.772, 10.508, 9.308], [3.465, 7.701, 0.586], [3.47, 1.917, 3.045], [4.709, 7.046, 6.187], [1.046, 10.584, 6.16]], "Zn": [[7.428, 4.792, 6.658], [4.951, 3.981, 4.709], [7.938, 7.316, 4.074], [7.696, 2.892, 9.173], [8.849, 5.903, 1.706], [9.483, 2.373, 6.369], [9.675, 5.401, 8.273], [4.653, 4.288, 8.203], [0.801, 3.122, 2.076], [1.773, 5.576, 7.343], [10.062, 8.654, 0.61], [4.931, 9.631, 8.72], [8.693, 0.922, 1.244], [10.741, 8.301, 7.76], [7.57, 3.57, 3.75], [8.734, 10.287, 5.776], [5.405, 6.244, 2.617], [1.447, 3.07, 5.538], [0.527, 6.011, 10.367], [4.686, 1.033, 10.633]]}}, "structure_relaxed_by_dft": {"cubic_cell_side_angstrom": 10.786, "positions_angstrom": {"O": [[4.267, 10.712, 3.15], [7.19, 0.548, 4.929], [0.592, 4.762, 2.985], [1.61, 3.643, 7.403], [2.232, 1.315, 6.089], [7.213, 7.16, 2.131], [0.378, 6.54, 8.368], [8.525, 5.031, 3.482], [3.375, 5.92, 1.843], [1.228, 5.59, 5.421], [6.574, 6.373, 5.722], [3.543, 3.218, 9.448], [9.059, 5.877, 6.39], [10.385, 9.672, 2.374], [4.808, 8.192, 2.125], [8.852, 1.11, 10.051], [7.843, 1.726, 7.542], [0.855, 3.998, 10.676], [3.355, 8.805, 9.761], [8.131, 6.658, 8.805], [1.055, 1.308, 8.832], [2.511, 6.207, 10.218], [6.547, 4.555, 8.351], [8.229, 9.139, 10.6], [2.748, 3.314, 1.755], [2.319, 8.978, 1.731], [10.55, 1.665, 1.091], [3.671, 0.449, 8.664], [5.884, 4.303, 2.844], [2.644, 0.637, 0.358], [5.578, 7.39, 10.6], [4.24, 8.697, 5.327], [6.203, 10.602, 7.656], [5.03, 1.943, 4.405], [9.5, 3.506, 8.667], [3.726, 5.76, 7.34], [5.11, 4.76, 0.098], [7.755, 4.678, 0.376], [10.099, 0.684, 6.068], [8.767, 9.272, 7.821], [9.798, 7.074, 3.71], [10.116, 6.753, 0.7], [7.318, 10.277, 2.125], [1.518, 1.361, 3.011], [10.184, 3.357, 5.266], [0.441, 9.866, 10.612], [2.913, 3.529, 4.361], [4.997, 1.8, 1.701], [4.299, 5.847, 4.445], [6.296, 2.195, 10.265], [4.625, 2.627, 7.023], [7.786, 8.62, 5.321], [6.798, 3.36, 5.538], [5.712, 7.847, 7.748], [1.749, 9.908, 4.279], [7.589, 2.14, 2.337], [2.06, 7.412, 3.747], [1.394, 9.508, 7.762], [10.629, 8.851, 5.744], [5.899, 10.185, 10.325]], "Sn": [[6.588, 8.785, 0.97], [10.611, 2.385, 9.942], [10.155, 5.274, 4.655], [6.175, 1.497, 6.397], [6.641, 5.848, 9.917], [2.402, 5.42, 3.662], [6.273, 3.347, 1.111], [2.796, 2.118, 7.887], [3.439, 8.957, 3.535], [2.039, 10.318, 9.495], [3.043, 4.419, 0.182], [1.156, 10.755, 1.572], [0.343, 8.468, 3.827], [7.632, 7.683, 7.067], [6.182, 0.73, 3.184], [7.679, 10.536, 9.102], [3.449, 7.632, 0.575], [3.426, 1.919, 3.088], [4.697, 6.993, 6.147], [1.043, 10.535, 6.073]], "Zn": [[7.404, 4.802, 6.561], [4.972, 3.945, 4.734], [7.801, 7.261, 3.992], [7.595, 2.906, 9.082], [8.814, 5.839, 1.721], [9.469, 2.386, 6.728], [9.62, 5.388, 8.237], [4.645, 4.257, 8.156], [0.75, 3.105, 2.055], [1.78, 5.576, 7.333], [9.94, 8.61, 0.54], [4.891, 9.433, 8.643], [8.669, 0.8, 1.254], [10.646, 8.278, 7.689], [7.631, 3.433, 3.802], [8.704, 10.228, 5.72], [5.378, 6.169, 2.595], [1.333, 3.091, 5.523], [0.545, 5.996, 10.304], [4.623, 1.045, 10.526]]}}, "run_times": ["r²SCAN response to a field in our DFT code, 4 runs (100 atoms): 29 to 33 s each on one H100."]}